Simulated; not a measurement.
{"formula": "ZrTaGa", "space_group": "P4/nmm", "property": "plasma frequency and Fermi velocity", "method": {"name": "r²SCAN", "program": "The DFT code and BoltzTraP2 26.3.1", "known_error": "In our tests on 28 metals, its plasma frequencies missed the measured ones by 13% in the median and were mostly too high, most of all in the magnets Fe and FeSn, at 1.7 and 2.6 times the measured."}, "notes": ["BoltzTraP2 interpolated the bands from 440 irreducible k-points. The sums over the Fermi surface are at 300 K, without spin–orbit coupling. The plasma frequency is Drude's, unscreened. All electrons are taken to have one mean free path λ, which isn't calculated. Correlations that make electrons heavier are left out."], "values": {"plasma_frequency_eV": 4.54, "rms_fermi_velocity_1e5_m_per_s": 4.37, "resistivity_times_mean_free_path_1e-16_ohm_m2": 11.2, "lowest_plasma_frequency_eV": 3.14, "highest_plasma_frequency_eV": 5.1, "resistivity_times_mean_free_path_along_best_axis_1e-16_ohm_m2": 9.08, "resistivity_times_mean_free_path_along_worst_axis_1e-16_ohm_m2": 20.7}, "structure": {"origin_choice": 2, "cell": {"a": 3.883, "c": 7.548}, "sites": [["Zr", "2c", 0.25, 0.25, 0.354], ["Ta", "2a", 0.75, 0.25, 0], ["Ga", "2c", 0.25, 0.25, 0.7337]], "relaxed_in": "r²SCAN", "starting_structure": "a calculated one from the Alexandria database"}, "ground_state": {"method": "r²SCAN", "program": "dft", "energy_above_hull_meV_per_atom": 26, "magnetic_order": "none"}, "notes_on_the_results": {"notes": ["The plasma frequency is 5.10 eV in the ab plane and 3.14 along c, with a root mean square of 4.54. On their own k-mesh, these sums have 0.79 states per eV and atom at the Fermi level.", "The resistivity times λ is 9.08 × 10⁻¹⁶ Ω m² in the ab plane and 20.7 along c, with a harmonic mean of 11.2."]}, "run_times": {"this_property": ["r²SCAN single point with band energies, 2 runs (6 atoms, 384 k-points): 15 s (bands at 75 k-points) and 18 s (bands at 175 k-points) on 4 vCPUs (Intel Xeon).", "r²SCAN single point with band energies, 3 runs (6 atoms, 384 k-points): from 7 s (bands at 320 k-points) to 13 s (bands at 440 k-points) on 16 vCPUs (Intel Xeon), summing to 29 s.", "BoltzTraP2, band interpolation and Boltzmann transport, 3 runs (6 atoms, 4 bands): from 6 s (75 irreducible k-points) to 7 s (440 irreducible k-points) on 4 vCPUs (Intel Xeon), summing to 19 s.", "Together these used 11 vCPU-minutes."]}}